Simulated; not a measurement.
{"formula": "LaFe4Sb12", "space_group": "Im-3", "property": "relaxed structure and ground state", "method": {"name": "PBE", "program": "dft", "in_general": "The crystal is relaxed with density functional theory in a plane-wave PAW code, using PBE, a GGA functional, with spin. DFT starts from a learned potential's guess (PET-MAD or PET-OMat) where that lies near the starting structure, and from the starting structure too where the guess goes far. A few collinear magnetic orders are tried wherever a moment survives, and the relaxation keeps the starting symmetry unless such an order lowers it. All this is at 0 K, for perfectly ordered crystals, without zero-point energy, spin–orbit coupling, a Hubbard U or long-range dispersion forces."}, "caution": "Some of these results are doubtful; see the notes after them.", "values": {"volume_Å3_per_atom": 22.82, "density_g_per_cm3": 7.8, "formation_energy_eV_per_atom": -0.214, "band_gap_eV": 0.0, "magnetic_order": "ferromagnetic", "net_spin_moment_μB_per_formula_unit": 0.98, "largest_atomic_spin_moment_μB": 0.33}, "structure": {"cell": {"a": 9.189}, "sites": [["La", "2a", 0, 0, 0], ["Fe", "8c", 0.25, 0.25, 0.25], ["Sb", "24g", 0, 0.1628, 0.3351]], "relaxed_in": "PBE", "starting_structure": "a calculated one from the Materials Project", "before_relaxation": {"space_group": "Im-3", "cell": {"a": 9.139}, "sites": [["La", "2a", 0, 0, 0], ["Fe", "8c", 0.25, 0.25, 0.25], ["Sb", "24g", 0, 0.1626, 0.3357]]}}, "notes_on_the_results": {"notes": ["Relaxed LaFe₄Sb₁₂: space group Im-3, 17 atoms in the primitive cell, 22.82 Å³ per atom, 7.80 g/cm³", "Neighbours: La has 12 Sb at 3.42 Å [distorted icosahedron]. Fe has 6 Sb at 2.56 Å [octahedron, angles 85 to 95°]. Sb has 2 Fe at 2.56 Å (128° apart), 2 Sb at 2.99 and 3.03 Å and 1 La at 3.42 Å. The shortest La–Fe distance is 3.98 Å.", "Formation energy: −0.214 eV per atom, from double hcp La (space group P6_3/mmc), ferromagnetic bcc Fe (space group Im-3m) and rhombohedral Sb (space group R-3m).", "Magnetism: ferromagnetic, with a net moment of 0.98 μB per formula unit (μ₀M = 0.029 T). The moments within atomic spheres, whose radii are about 0.4 of each atom's shortest bond and so grow with it, are La −0.06, Fe 0.33 μB. DFT often gives a metal weak moments that the real one lacks, so these may not be real.", "This is the lowest state found from ten collinear starts. On the structure relaxed from parallel spins, rougher runs with fewer k-points give the states these energies in meV per Fe, by the share of Fe–Fe pairs that are opposed: parallel, 0; 1/3 at 4.59 Å, +4.6; all at 4.59 Å (0.2 μB on Fe), +6.9; no moments, +8.3. With each relaxed and with the full k-points, the best other state lies 4.7 meV per Fe higher.", "Band gap (PBE): none, so it is a metal. Its Fermi level lies about 0.3 eV below a gap of about 0.3 eV, with 1 hole between them for every 17 atoms. The density of states at the Fermi level, averaged over about 0.1 eV, is 0.61 per eV per atom. Its spin polarisation is 95%, in favour of the minority spin. It is on the verge of being a half-metal, and isn't counted as one: the majority spin has a gap of 0.60 eV, with the Fermi level within 0.05 eV of its lower edge."]}, "run_times": {"this_calculation": ["PBE single point, 6 runs (17 atoms): from 6 s (5×5×5 k-mesh, light settings) to 20 s (108 k-points, spin-polarised, light settings) on 4 vCPUs (AMD EPYC), summing to 75 s.", "PBE single point, 8 runs (spin-polarised): from 9 s (17 atoms, 256 k-points) to 53 s (34 atoms, 128 k-points) on 16 vCPUs (AMD EPYC), summing to 3.0 min.", "PBE relaxation, 3 runs (spin-polarised): from 20 s (17 atoms, 5×5×5 k-mesh, 5 steps) to 83 s (34 atoms, 54 k-points, 8 steps) on 16 vCPUs, summing to 2.7 min.", "PBE single point, 3 runs (17 atoms, 5×5×5 k-mesh, spin-polarised, light settings): 15 s to 5.4 min each on 16 vCPUs, summing to 7.5 min.", "PBE single point with band energies, 3 runs (17 atoms, 256 k-points, spin-polarised): from 29 s (bands at 30 k-points) to 76 s (bands at 43 k-points) on 16 vCPUs (Intel Xeon), summing to 2.4 min.", "Together these used 4.2 vCPU-hours."]}}